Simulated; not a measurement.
{"formula": "Ag2MgFeF7", "space_group": "Imma", "property": "dielectric response", "method": {"name": "r²SCAN+U (U = 2.5 eV on Fe) finite displacements for the vibrations and the Born charges, by forces and Berry phases, and HSE06 perturbation theory for the electronic permittivity, at 0 K, in its magnetic order", "program": "dft", "known_error": "In our tests of this method on magnetic insulators in which HSE06 gave a value, most of them with a U, the electronic permittivity was typically 5% from the measured one (12 crystals, whose mean errors reached 10%), and the static one typically 7% (15, many measured at room temperature, whose mean errors reached 21%)."}, "notes": ["Perturbation theory here doesn't take r²SCAN with spin, so the electronic permittivity is HSE06's, on the same structure.", "The indices and the reflectance, at normal incidence, hold well below the gap and above the vibrations, and the polarisability is by Clausius and Mossotti's relation. A single permittivity is a mean over directions, and the single index and the reflectance follow from the mean electronic permittivity. The principal indices are listed lowest first, and the birefringence is their spread.", "Tensors have x along a and y in the plane of a and b, and a Born tensor is that of the atom at its site's listed position, with a row for each direction of the field. An element's sites are numbered in the structure's order.", "The listed frequencies are harmonic, at Γ and transverse, with each degenerate set given once, and a negative one is imaginary. Stability away from Γ wasn't calculated.", "The remaining notes are on the crystal's structure and ground state.", "In our tests on five chlorides and bromides, the gap in r²SCAN with a U was up to 1.5 eV too narrow. We have tested no fluoride, whose gap may be several eV too narrow.", "r²SCAN+U can choose the wrong magnetic order, or give one to a crystal that really has none."], "caution": "Some of these results are doubtful; see the notes after them.", "values": {"static_permittivity": null, "electronic_permittivity": 2.5, "ionic_permittivity": null, "refractive_index": 1.58, "principal_refractive_indices": [1.574, 1.583, 1.59], "birefringence": 0.016, "reflectance_below_the_gap": 0.051, "electronic_polarisability_Å3_per_formula_unit": 11.5, "static_permittivity_tensor": null, "electronic_permittivity_tensor": [[2.53, 0, 0], [0, 2.48, 0], [0, 0, 2.5]], "born_charges_e": [{"site": "Ag1", "mean": 1.38, "tensor": [[1.5, 0, 0], [0, 1.24, 0.08], [0, 0.1, 1.39]]}, {"site": "Ag2", "mean": 1.37, "tensor": [[1.48, 0, -0.21], [0, 1.49, 0], [-0.21, 0, 1.14]]}, {"site": "Mg", "mean": 2.21, "tensor": [[2.04, 0, 0.25], [0, 2.31, 0], [-0.04, 0, 2.29]]}, {"site": "Fe", "mean": 3.38, "tensor": [[3.47, 0, 0], [0, 3.28, -0.38], [0, -0.46, 3.38]]}, {"site": "F1", "mean": -1.16, "tensor": [[-1.24, 0, 0], [0, -1.21, 0], [0, 0, -1.04]]}, {"site": "F2", "mean": -1.23, "tensor": [[-0.95, 0, 0], [0, -1.16, 0.34], [0, 0.35, -1.58]]}, {"site": "F3", "mean": -1.18, "tensor": [[-1.34, -0.36, -0.19], [-0.32, -1.2, -0.2], [-0.12, -0.16, -1.0]]}], "infrared_active_frequencies_cm-1": [-16, -15, 25, 41, 62, 63, 66, 77, 107, 112, 127, 129, 144, 168, 183, 196, 202, 227, 229, 235, 256, 262, 270, 286, 396, 407, 411, 416, 421, 444, 503, 509, 510, 543], "permittivity_that_each_adds": null, "other_optical_frequencies_cm-1": [25, 52, 64, 85, 138, 144, 152, 152, 159, 168, 186, 191, 198, 215, 216, 234, 286, 286, 302, 304, 372, 393, 395, 413, 418, 516, 520, 543, 563], "highest_polar_longitudinal_frequency_cm-1": 601}, "structure": {"cell": {"a": 7.309, "b": 10.3, "c": 7.69}, "sites": [["Ag", "4a", 0, 0, 0], ["Ag", "4c", 0.25, 0.25, 0.25], ["Mg", "4d", 0.25, 0.25, 0.75], ["Fe", "4b", 0, 0, 0.5], ["F", "4e", 0, 0.25, 0.8387], ["F", "8h", 0, 0.0943, 0.2784], ["F", "16j", 0.1928, 0.1155, 0.5734]], "relaxed_in": "r²SCAN+U (U = 2.5 eV on Fe)", "starting_structure": "a guess, made by putting other elements into another crystal's structure, and relaxing or resizing it with learned potentials"}, "ground_state": {"method": "r²SCAN+U", "program": "dft", "energy_above_hull_meV_per_atom": 2, "magnetic_order": "antiferromagnetic"}, "notes_on_the_results": {"notes": ["The static permittivity is too unsure to count as a result. A polar vibration, at 16i cm⁻¹, is too near zero to tell whether the crystal would distort, since for such a vibration a real frequency under 20 cm⁻¹ can't be told from an imaginary one. From the electrons and the real vibrations alone, the static permittivity would be 7.17 along a, 18.3 along b and 10.1 along c, with a mean of 11.9. That leaves out a polar vibration that came out imaginary or at zero, so a real crystal's value may be far higher for a field along that vibration's dipole.", "The lowest optical vibration's kinetic energy is 98% Ag, and the highest one's 100% F.", "By site, the lowest vibration's kinetic energy is 98% Ag2.", "The structure's symmetry forbids piezoelectricity.", "For comparison, the crystal was relaxed again and calculated wholly in PBEsol, with a U of 3.5 eV on Fe. Its volume there is 0.1% smaller. Its gap on the k-mesh is then 1.46 eV. That gives a mean electronic permittivity of 3.18 and no firm static one, with the lowest vibration at 22i cm⁻¹. That relaxation, and any run in PBEsol with phonons or Berry phases, count in this record's times, but not in its values."]}, "run_times": {"this_property": ["r²SCAN+U finite-difference Γ-point phonons with their ground state (22 atoms, 72 k-points, spin-polarised): 8.9 min on 16 vCPUs (AMD EPYC).", "r²SCAN+U single point with Berry-phase polarisation, 22 runs (22 atoms, 4×4×4 k-mesh, spin-polarised): 10 to 33 s each on 16 vCPUs (AMD EPYC), summing to 8.2 min.", "HSE06 single point (22 atoms, 16 k-points, spin-polarised): 26 s on 16 vCPUs (AMD EPYC).", "HSE06 DFPT permittivity and Born charges with their ground state (22 atoms, 16 k-points, further k-points of its own for the field's response, spin-polarised): 4.0 min on 32 vCPUs (AMD EPYC).", "PBEsol+U single point (22 atoms, 45 k-points, spin-polarised): 18 s on 4 vCPUs (AMD EPYC).", "PBEsol+U single point (22 atoms, 5×5×5 k-mesh, spin-polarised): 15 s on 16 vCPUs (AMD EPYC).", "PBEsol+U relaxation (22 atoms, 45 k-points, spin-polarised, 6 steps): 11 s on 16 vCPUs (AMD EPYC).", "PBEsol+U single point with band energies, 2 runs (22 atoms, 5×5×5 k-mesh, spin-polarised): 16 s (bands at 53 k-points) and 30 s (bands at 78 k-points) on 16 vCPUs.", "PBEsol+U DFPT Γ-point phonons, permittivity and Born charges with their ground state (22 atoms, 72 k-points, further k-points of its own for the field's response, spin-polarised): 2.6 min on 16 vCPUs (AMD EPYC).", "Together these used 7.9 vCPU-hours."]}}